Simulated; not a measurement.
{"formula": "Ba2MnGaSe5", "space_group": "Cmc2_1", "property": "orbital make-up of the electronic states", "method": {"name": "r²SCAN+rVV10, with Löwdin's projections of the states", "program": "our DFT code", "known_error": "In our tests on 61 crystals, our DFT code and VASP agreed within 0.05 eV on a centre and 1 point on a share nine times in ten, but another choice of orbitals often changes a share by 10 to 60% of itself, and typically moves a centre by 0.1 eV, or by 0.3 for an early metal's d and 0.7 for a metal's p."}, "notes": ["Our DFT code projects the states on free atoms' orbitals, made orthogonal by Löwdin's method, and our own script averages over energy, so counts and shares are approximate.", "A shell's centre is the mean energy of the middle 80% of its filled states, over all its element's atoms, and its marks are the means around their 10% and 90% points. Its count includes its share of the bonds, so a formally empty shell has one too.", "Energies are from the Fermi level, and states are counted down to −12 eV, or −17 for Ba 5p, Ga 4s, Ga 4p and Se 4p. A shell may have gaps between its marks, so its centre is a mean and needn't be a level. Weight in a distant band can pull a mark far out, and the centre too.", "Densities of states are of both spins, and are converged to about 5%, except beside narrow peaks and in dips. Those at the Fermi level are averaged over about 0.1 eV, so beside a steep edge they take in its tail.", "The rest of the states lies in shells that aren't named, such as most elements' outer s, or in no orbital, as between the atoms. Most metals' empty p shells aren't projected on, so their neighbours' counts and shares take in part of that weight.", "The empty d shell of Ba is projected on for the shares, and not for the counts.", "The d shell of Ba is wide enough to take in part of the neighbours' states, so its weight at the Fermi level can be too high.", "These states are calculated without spin–orbit coupling, which would split Ba 5p and Se 4p.", "The remaining notes are on the crystal's structure and ground state.", "Without a U, r²SCAN+rVV10 can turn an insulating sulfide or selenide with moments into a metal, as r²SCAN did GaV₄S₈ in our tests, though most such metals had no gap in HSE06 either.", "r²SCAN+rVV10 can give a metal moments that are too large, or that the real one lacks, and can choose the wrong order."], "caution": "The crystal's structure or ground state is in some doubt; see the notes after the results.", "structure": {"cell": {"a": 4.119, "b": 18.338, "c": 13.066}, "sites": [["Ba", "4a", 0, 0.1206, 0], ["Ba", "4a", 0, 0.1367, 0.3749], ["Mn", "4a", 0, 0.2074, 0.6648], ["Ga", "4a", 0, 0.4349, 0.2564], ["Se", "4a", 0, 0.0612, 0.6487], ["Se", "4a", 0, 0.2926, 0.0419], ["Se", "4a", 0, 0.3097, 0.3126], ["Se", "4a", 0, 0.3419, 0.6836], ["Se", "4a", 0, 0.5036, 0.408]], "relaxed_in": "r²SCAN+rVV10", "starting_structure": "a calculated one from the Alexandria database"}, "values": {"filled_shells": {"Ba 5p": {"electrons_per_atom": 6.0, "centre_eV": -12.65, "lower_mark_eV": -13.5, "upper_mark_eV": -11.6}, "Mn 3d": {"electrons_per_atom": 5.3, "centre_eV": -3.35, "lower_mark_eV": -4.1, "upper_mark_eV": -1.6}, "Ga 4s": {"electrons_per_atom": 1.0, "centre_eV": -7.55, "lower_mark_eV": -13.8, "upper_mark_eV": -5.1}, "Ga 4p": {"electrons_per_atom": 1.8, "centre_eV": null, "lower_mark_eV": null, "upper_mark_eV": -2.3}, "Se 4p": {"electrons_per_atom": 4.9, "centre_eV": -2.31, "lower_mark_eV": -4.5, "upper_mark_eV": -0.9}}, "states_at_the_fermi_level_per_eV_per_atom": 0.26, "mean_states_per_eV_per_atom_in_ranges_from_the_fermi_level": {"−1.5 to 0 eV": 0.58, "−0.3 to 0 eV": 0.23, "0 to 0.3 eV": 0.33, "0 to 1.5 eV": 0.088}, "shares_at_the_fermi_level_percent": {"Se 4p": 66, "Mn 3d": 22, "Ba 5d": 6, "Ga 4p": 1, "the rest": 4}, "states_at_the_fermi_level_per_eV_per_atom_of_its_element": {"Ba 5d": 0.076, "Mn 3d": 0.52, "Ga 4s": 0.004, "Ga 4p": 0.023, "Se 4p": 0.32}}, "ground_state": {"method": "r²SCAN+rVV10", "program": "our DFT code", "energy_above_hull_meV_per_atom": 68, "magnetic_order": "ferromagnetic", "kind_of_order_is_decided_in_this_method": false}, "notes_on_the_results": {"notes": ["Part of Ga 4p lies far down, among the s bands, which pull its lower mark down to −13.3 eV, and can pull its centre too, which comes out at −6.22 eV, so neither is given as a value.", "Within 1.5 eV of the Fermi level the density of states, per eV and atom and averaged over about 0.1 eV, is highest (1.01) at the lower end of that range. Unaveraged, it is under 0.002, as in a gap or a very light band, from about +0.38 to +1.13 eV.", "The remaining notes are on the crystal's structure and ground state.", "The magnetic order is undecided, since the lowest states are too close to rank with confidence."]}, "run_times": {"this_property": ["Our DFT code, r²SCAN+rVV10 single point with density of states, 2 runs (18 atoms, 243 k-points, 1,280-point k-mesh for the density of states, spin-polarised): 14 to 17 min each on 16 vCPUs (AMD EPYC).", "Of these, the runs added for the analysis of the shells (methods run: r²SCAN+rVV10) used 4.4 vCPU-hours.", "Of these, the runs added for the analysis of the Fermi level (methods run: r²SCAN+rVV10) used 3.8 vCPU-hours.", "A calculation may also rest on runs that weren't added for it."]}}